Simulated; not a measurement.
{"formula": "K2Sn3Br8", "space_group": "C2/m", "property": "effective masses", "method": {"name": "r²SCAN+rVV10 without spin–orbit coupling or phonons, as the bare bands' conductivity masses, averaged over each edge's carriers at 300 K", "program": "The DFT code and BoltzTraP2 26.3.1", "known_error": "We have no test on bands as narrow as its holes', whose masses depend strongly on the functional, and whose real carriers often hop as small polarons, while in our tests the electrons' masses of 12 semiconductors were 8% off HSE06's."}, "notes": ["A carrier's mass is the harmonic mean over directions.", "The distance to the next band is the least at one k-point, among the states within 0.1 eV of the edge.", "Spin–orbit coupling on its heavy atoms can change the masses markedly.", "Coordinates of k are in the reciprocal axes of the conventional cell.", "The remaining notes are on the crystal's structure and ground state.", "The gap of a halide in r²SCAN+rVV10 is typically 25 to 35% too narrow, by our tests."], "structure": {"cell": {"a": 15.934, "b": 8.491, "c": 7.492, "beta": 107.89}, "sites": [["K", "4i", 0.2613, 0, 0.8291], ["Sn", "2a", 0, 0, 0], ["Sn", "4h", 0, 0.255, 0.5], ["Br", "4i", 0.1209, 0, 0.3956], ["Br", "4i", 0.3884, 0, 0.5612], ["Br", "8j", 0.1121, 0.242, 0.8978]], "relaxed_in": "r²SCAN+rVV10", "starting_structure": "a calculated one from the Open Quantum Materials Database"}, "values": {"electron_mass_mₑ": 0.56, "electron_masses_by_direction_mₑ": {"along b": 0.36, "at 2° from c": 0.56, "at 2° from the normal to the bc plane": 1.3}, "electron_density_of_states_mass_mₑ": 0.61, "effective_density_of_conduction_states_at_300_K_per_cm3": 1.2e+19, "conduction_bottom_at": "zone-boundary point k = (1, 0, 0)", "distance_to_the_next_conduction_band_eV": 0.68, "hole_mass_mₑ": 3.4, "hole_masses_by_direction_mₑ": {"along b": 1.9, "at 3° from a": 4.3, "at 3° from the normal to the ab plane": 8.6}, "hole_density_of_states_mass_mₑ": 7.5, "effective_density_of_valence_states_at_300_K_per_cm3": 5.1e+20, "valence_top_at": "near k = (0, 0.5, 0)", "distance_to_the_next_valence_band_eV": 0.05}, "ground_state": {"method": "r²SCAN+rVV10", "program": "dft", "energy_above_hull_meV_per_atom": 57, "magnetic_order": "none"}, "run_times": {"this_property": ["r²SCAN+rVV10 single point with band energies, 5 runs (13 atoms, 24 k-points): from 11 s (bands at 37 k-points) to 38 s (bands at 320 k-points) on 16 vCPUs (Intel Xeon), summing to 2.0 min.", "r²SCAN+rVV10 single point with band energies (13 atoms, 24 k-points, bands at 1 k-point): 17 s on 4 vCPUs (Intel Xeon).", "BoltzTraP2, band interpolation and Boltzmann transport (13 atoms, 4 bands, 527 irreducible k-points): 6 s on 4 vCPUs (Intel Xeon).", "Together these used 34 vCPU-minutes."]}}